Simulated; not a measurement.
{"formula": "Na3Gd(CO3)3", "space_group": "Ama2", "property": "magnetic ordering temperature, exchange couplings and magnons", "method": {"name": "r²SCAN fit to collinear orders' energies, with a classical Monte Carlo", "program": "The DFT code and UppASD 6.0.2", "known_error": "Our tests had too few crystals with such spins to give its error."}, "notes": ["These values belong to the calculated collinear order, which may well not be the real one, and another order would have others.", "The couplings are from the energies of collinear orders, with the relaxed crystal held. 14 runs were made, in cells of up to 64 atoms. The k-meshes have 16 to 32 points.", "The remaining notes are on the crystal's structure and ground state.", "The gap in r²SCAN is typically 20 to 30% too narrow, by our tests.", "r²SCAN can choose the wrong magnetic order, or give one to a crystal that really has none."], "caution": "The crystal's structure or ground state is in some doubt; see the notes after the results.", "values": {"curie_temperature_K": null}, "structure": {"cell": {"a": 9.917, "b": 10.948, "c": 7.088}, "sites": [["Na", "4a", 0, 0, 0], ["Na", "4b", 0.25, 0.0181, 0.3167], ["Na", "4b", 0.25, 0.2955, 0.4301], ["Gd", "4b", 0.25, 0.2279, 0.9291], ["C", "4b", 0.25, 0.0122, 0.702], ["C", "8c", 0.0013, 0.2947, 0.7563], ["O", "4b", 0.25, 0.0097, 0.8864], ["O", "4b", 0.25, 0.1169, 0.6215], ["O", "4b", 0.25, 0.4128, 0.108], ["O", "8c", 0.0119, 0.1935, 0.8447], ["O", "8c", 0.1093, 0.3589, 0.7303], ["O", "8c", 0.1134, 0.1662, 0.1982]], "relaxed_in": "r²SCAN", "starting_structure": "a measured one from the Crystallography Open Database"}, "ground_state": {"method": "r²SCAN", "program": "dft", "energy_above_hull_meV_per_atom": 0, "magnetic_order": "ferromagnetic", "kind_of_order_is_decided_in_this_method": false}, "notes_on_the_results": {"notes": ["They are fitted to E = −Σ J e·e over pairs of unit vectors, so a positive J favours parallel spins. There are 6 couplings, out to 7.8 Å, which take in those of longer bonds. Of the couplings, 2 are too small to tell from none, and taken as none. The fit misses the energies by 0.00 meV per spin, where those energies span 0.04 meV per spin. The spins are Gd 7.0 μB, by the orders' net moments.", "No coupling reaches 0.01 meV, so its spins are as good as free, and there are no values.", "The remaining notes are on the crystal's structure and ground state.", "The magnetic order is undecided, since the lowest states are too close to rank with confidence.", "The gap depends on the order: in r²SCAN and on the same k-points, another state, with opposed spins and no net moment, has a gap that is 0.06 eV wider."]}, "run_times": {"this_property": ["r²SCAN single point, 13 runs (spin-polarised): from 19 s (32 atoms, 32 k-points) to 44 s (64 atoms, 16 k-points) on 16 vCPUs (AMD EPYC), summing to 6.0 min.", "r²SCAN single point (32 atoms, 32 k-points, spin-polarised): 59 s on 4 vCPUs (AMD EPYC).", "Together these used 1.7 vCPU-hours."]}}